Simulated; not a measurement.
{"formula": "Zr5Mo", "space_group": "C2/m", "property": "surface energy and work function", "of": {"face": "(0 0 1)", "terminations": ["Zr, with Zr at 1.15 Å and Mo at 2.13 Å beneath it as cut", "Zr, with Zr at 1.33 Å and Zr at 2.47 Å beneath it as cut"]}, "method": {"name": "r²SCAN on a slab", "program": "dft", "known_error": "In our r²SCAN tests, work functions were 0.2 eV too low on average and up to 0.7 (37 faces of 16 crystals), and five elements' mean surface energies within 21% of measurement; compounds' are untested."}, "notes": ["The surface stress is rough: in our test on one face of a metal, it went from 0.8 to 1.9 N/m with the mesh and the thickness.", "The cut breaks 37.0 Zr–Zr (3.09 to 3.49 Å) bonds per nm², for the two new faces together.", "The slab's two sides differ, so its energy and stress are their means, and any pair of numbers is in the order of the terminations.", "The slab is bare and stoichiometric. A learned potential (PET-OMat) chose its cut and starting positions, from which r²SCAN relaxed it, with its middle held. A reconstruction may have been missed, and no other thickness was tried."], "structure": {"cell": {"a": 11.1, "b": 3.413, "c": 7.367, "beta": 110.17}, "sites": [["Zr", "2a", 0, 0, 0], ["Zr", "4i", 0.3347, 0, 0.1917], ["Zr", "4i", 0.3548, 0, 0.6424], ["Mo", "2c", 0, 0, 0.5]], "relaxed_in": "r²SCAN", "starting_structure": "a calculated one from the Alexandria database", "slab": {"atoms": 12, "thickness_A": 13.8, "surface_cell": {"a": 3.41, "b": 5.81, "gamma": 107.1}}}, "values": {"mean_surface_energy_J_per_m2": 1.59, "work_function_eV": [3.45, 3.3], "mean_tensile_surface_stress_averaged_over_directions_N_per_m": 1.3, "outer_atoms_move_out_from_slab_middle_A": [{"Zr": -0.22}, {"Zr": -0.22}]}, "ground_state": {"method": "r²SCAN", "program": "dft", "energy_above_hull_meV_per_atom": 59, "magnetic_order": "none"}, "notes_on_the_results": {"notes": ["Another cut of this face gives 1.61 J/m²."]}, "run_times": {"this_property": ["The learned potential PET-OMat, first guess at the structure, which DFT may not use (6 atoms): 10 s on 4 vCPUs (AMD EPYC).", "The learned potential PET-OMat, screening and relaxations of candidate slabs, 3 runs (at most 112 atoms): from 31 s (1 face) to 3.3 min (14 faces) on 16 vCPUs (AMD EPYC), summing to 4.6 min.", "r²SCAN relaxation in a fixed cell, 2 runs (cell with vacuum): 28 s (18 atoms, 55 k-points, 5 steps) and 42 s (24 atoms, 44 k-points, 6 steps) on 16 vCPUs.", "r²SCAN single point, 2 runs (cell with vacuum): 47 s (18 atoms, 128 k-points) and 59 s (24 atoms, 80 k-points) on 16 vCPUs (Intel Xeon).", "r²SCAN single point (6 atoms, 1,664 k-points): 1.9 min on 4 vCPUs (AMD EPYC 7R13).", "r²SCAN single point (12 atoms, 800 k-points): 3 s on one H100 GPU.", "r²SCAN relaxation in a fixed cell, 3 runs (cell with vacuum): from 33 s (12 atoms, 121 k-points, 6 steps) to 72 s (18 atoms, 55 k-points, 6 steps) on 16 vCPUs, summing to 2.8 min.", "r²SCAN single point, 6 runs: from 16 s (6 atoms, 1,456 k-points) to 63 s (12 atoms, 832 k-points) on 16 vCPUs, summing to 3.6 min.", "Together these used 3.8 vCPU-hours and 3 s of an H100.", "These runs were for 5 cuts of its faces together."]}}